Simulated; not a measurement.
{"material": "amorphous SiO₂/largely crystalline HfO₂ with an oxide layer of 75% Mg and 25% La", "family": "dipole layers between amorphous silica and largely crystalline hafnia", "design": {"dopant": "La", "codopant": "Mg", "share": 75}, "added_cations_1e14_per_cm2": {"La": 1.81, "Mg": 5.44}, "method": "Learned potentials made this structure. NEP89 quenched the two films, and PET-MAD relaxed them, and then, with every mass set to 25 u, melted the middle of the stack at 5000 K, held it at 3200 K for 4.5 ps, cooled it to 1400 K in 9 ps and then to 100 K, and relaxed it. r²SCAN at 500 eV (PAW, Γ point, dipole correction) then relaxed it for up to 12 steps, towards 0.12 eV/Å. Atoms tagged 0 stayed where the potentials put them, and those tagged 2 moved as one body. The undoped stacks' and crystalline oxides' values were calculated beforehand in the DFT code, with the same PAW files. A threshold shift is the vacuum step of a blank, which is the same stack with a layer of HfO₂, less this stack's.", "check_against_measurements": "This method missed its check: for six elements, differences between mean shifts were 0.32 V off, where 0.25 was allowed and predicting no change gives 0.44. That supports a large change's direction, and not its size. The other quantities are unchecked.", "limits": "There is no silicon channel, gate metal or fixed charge, and the layer was put at the interface by hand. The potentials have no explicit long-range electrostatics. PET-MAD's energies favour large dipoles more than r²SCAN's do, so it probably exaggerates differences between layers. The slab's free faces can set its gap. The melt's height is fixed by an assumed volume for each oxide, which the added thickness mostly repeats.", "note": "This is one small glass. Its step scatters from glass to glass by 0.6 to 1.2 V, depending on the layer, so only the mean of many is a prediction. A state's shares are as the DFT code divides it among the atoms, and another division would give other shares.", "zero_of_the_shifts": "The blank only adds HfO₂ to HfO₂, which should shift nothing, yet its vacuum step lies 0.26 ± 0.05 V from that of the stack with no layer, for an unknown cause. So the zero of these shifts is unsure by about that much, and those from the blank were mostly more negative than the measured ones.", "threshold_shift_of_all_cells_V": {"mean": -0.414, "standard_error": 0.083, "cells": 127, "mean_from_the_stack_with_no_layer": -0.152}, "r2SCAN": {"vacuum_step_hafnia_less_silica_eV": -0.923, "slab_gap_eV": 3.654, "highest_filled_state_shares": {"O": 0.95, "Si": 0.04, "Hf": 0.0, "Mg": 0.02, "La": 0.0}, "lowest_empty_state_shares": {"O": 0.56, "Si": 0.04, "Hf": 0.25, "Mg": 0.1, "La": 0.05}, "threshold_shift_V": 0.469, "largest_force_left_eV_per_angstrom": 0.084, "dopants": {"La": {"effective_coordination_number": 6.29, "oxygen_bond_angstrom": 2.474, "share_of_its_oxygens_on_Si": 0.47, "share_of_its_oxygens_on_Hf": 0.8}, "Mg": {"effective_coordination_number": 4.22, "oxygen_bond_angstrom": 2.017, "share_of_its_oxygens_on_Si": 0.54, "share_of_its_oxygens_on_Hf": 0.75}}, "Si_O_Si_bridges": 38, "oxygens_on_one_Si": 20, "O_O_bonds": 0}, "structure_from_the_learned_potentials": {"cell_angstrom": [10.5, 10.5, 29.0], "elements": "O O Si Si Si O O O Si O O Si O O Si O Si O Si Si O O O O O Si O Si O O O O Si O Si Si O O Si O O O O Si O O O O O O Si O O Si O O O O O O Si O Si O Si Si O O O Si Si O O O O O O O Hf O O Hf O Hf O Hf Hf O Hf O Hf Hf O O Hf O O O Hf O O O O O O Hf O O Hf O O Hf O O Hf O Hf O Hf O Hf Hf Hf O Hf O Hf O O O Hf O O O O O O O O O Hf O O Hf O Mg Mg O La Mg Mg O Mg O O O La Mg O O O", "tags": "11100011100110011011101000011110000000100010011110101111001111101011100022111121112122111221121122212221122111211111211112212211121212112211111211111111111111111", "positions_angstrom": [[6.464, 0.817, 10.861], [0.207, 8.833, 12.336], [1.536, 6.064, 11.528], [5.177, 0.056, 7.094], [10.236, 8.836, 7.479], [8.065, 0.122, 8.793], [3.637, 2.524, 13.009], [1.696, 10.074, 10.778], [6.134, 4.0, 12.135], [1.141, 4.42, 7.873], [4.697, 5.555, 5.913], [2.303, 3.088, 12.248], [3.95, 0.327, 10.534], [2.021, 5.082, 5.508], [1.091, 3.98, 6.307], [0.276, 6.162, 12.605], [4.869, 2.071, 13.931], [6.965, 6.523, 7.056], [7.977, 0.825, 10.224], [4.857, 4.871, 9.72], [1.23, 6.134, 9.913], [5.476, 10.496, 8.657], [7.862, 6.966, 9.398], [4.266, 1.364, 6.694], [8.49, 2.088, 7.064], [3.159, 6.142, 6.039], [2.283, 10.496, 5.723], [5.419, 10.25, 10.202], [2.376, 4.709, 11.94], [2.104, 2.174, 10.868], [5.438, 6.259, 10.337], [9.384, 10.019, 6.684], [2.674, 8.983, 6.237], [4.204, 9.258, 6.814], [2.622, 1.268, 6.707], [8.585, 3.684, 6.72], [8.774, 4.814, 7.9], [2.877, 6.382, 7.626], [2.492, 0.823, 9.993], [6.706, 0.15, 6.487], [2.934, 7.616, 5.355], [1.292, 8.655, 7.068], [5.114, 0.464, 14.056], [8.154, 0.487, 7.215], [1.854, 2.555, 6.128], [8.755, 0.08, 11.411], [3.283, 4.708, 9.45], [5.003, 2.818, 15.366], [5.118, 3.758, 10.888], [9.471, 7.399, 7.287], [4.777, 6.504, 16.056], [7.084, 4.106, 6.129], [2.647, 9.612, 13.3], [9.128, 8.734, 15.235], [8.608, 2.302, 10.058], [5.935, 8.75, 10.532], [10.009, 3.853, 5.874], [5.543, 4.683, 8.277], [9.899, 10.17, 15.007], [7.46, 7.129, 11.953], [6.712, 7.267, 10.532], [2.38, 7.468, 11.78], [8.868, 3.302, 11.294], [2.164, 1.002, 8.266], [1.799, 8.963, 12.112], [2.068, 5.464, 8.689], [10.261, 7.594, 15.197], [10.191, 4.164, 11.343], [6.23, 2.594, 13.094], [8.352, 6.4, 7.919], [6.032, 5.204, 6.803], [10.206, 9.215, 9.06], [9.348, 3.322, 22.0], [1.842, 10.182, 21.382], [4.638, 1.455, 20.018], [6.149, 5.74, 15.756], [5.807, 5.04, 13.286], [2.871, 8.151, 19.921], [3.285, 8.582, 21.83], [7.537, 6.744, 18.454], [7.634, 4.423, 20.005], [10.158, 4.359, 13.462], [9.927, 8.666, 23.645], [5.749, 3.591, 20.449], [1.873, 1.587, 23.307], [3.054, 1.546, 21.644], [3.404, 8.716, 18.012], [5.004, 5.781, 20.62], [6.946, 3.864, 15.259], [4.102, 3.364, 21.796], [8.66, 1.403, 21.796], [0.536, 0.17, 19.691], [8.404, 4.921, 14.287], [6.784, 4.738, 22.541], [5.865, 10.46, 20.71], [3.336, 5.74, 15.979], [9.739, 7.016, 21.759], [7.186, 7.729, 23.572], [5.91, 6.602, 22.62], [4.88, 7.753, 14.957], [9.853, 10.157, 21.505], [1.478, 3.538, 21.507], [1.954, 8.634, 23.46], [6.926, 1.882, 20.814], [7.991, 2.054, 15.378], [0.599, 6.908, 23.22], [1.696, 6.798, 21.522], [2.227, 3.574, 17.655], [5.944, 7.384, 19.601], [2.332, 5.103, 19.779], [1.865, 5.013, 23.53], [3.918, 9.489, 14.842], [1.994, 10.158, 18.196], [10.106, 6.563, 17.752], [8.766, 8.314, 18.41], [4.246, 10.118, 16.686], [8.693, 5.226, 21.761], [5.11, 9.259, 19.072], [0.98, 3.464, 19.394], [10.036, 3.467, 17.976], [1.011, 6.806, 19.591], [2.996, 5.158, 21.821], [0.485, 3.37, 23.201], [2.028, 1.409, 15.871], [8.355, 8.525, 22.167], [9.869, 1.405, 23.488], [0.981, 10.406, 16.359], [10.178, 5.174, 19.991], [9.933, 1.761, 20.138], [7.352, 10.319, 22.164], [1.157, 6.593, 16.164], [9.889, 5.196, 23.541], [2.132, 6.928, 17.921], [5.37, 8.374, 21.383], [7.389, 6.901, 21.139], [0.009, 8.614, 19.405], [3.915, 6.749, 22.882], [4.281, 0.006, 22.068], [2.201, 8.652, 15.971], [7.572, 9.105, 19.806], [8.687, 4.95, 18.39], [7.605, 3.839, 17.147], [8.083, 8.42, 14.05], [0.661, 10.255, 23.094], [4.902, 3.789, 18.688], [3.48, 5.13, 18.137], [9.3, 7.529, 12.634], [8.329, 8.9, 16.626], [7.933, 0.675, 13.595], [10.276, 9.773, 10.722], [1.87, 3.355, 15.602], [2.029, 1.719, 19.765], [8.9, 2.102, 17.139], [9.003, 2.592, 12.779], [10.088, 0.464, 17.741], [4.782, 6.994, 17.682], [3.836, 1.815, 17.827], [6.765, 6.671, 13.834], [7.548, 4.243, 11.398], [1.232, 2.992, 13.487], [0.7, 4.888, 15.259]]}, "structure_after_r2SCAN": {"cell_angstrom": [10.5, 10.5, 29.0], "elements": "O O Si Si Si O O O Si O O Si O O Si O Si O Si Si O O O O O Si O Si O O O O Si O Si Si O O Si O O O O Si O O O O O O Si O O Si O O O O O O Si O Si O Si Si O O O Si Si O O O O O O O Hf O O Hf O Hf O Hf Hf O Hf O Hf Hf O O Hf O O O Hf O O O O O O Hf O O Hf O O Hf O O Hf O Hf O Hf O Hf Hf Hf O Hf O Hf O O O Hf O O O O O O O O O Hf O O Hf O Mg Mg O La Mg Mg O Mg O O O La Mg O O O", "tags": "11100011100110011011101000011110000000100010011110101111001111101011100022111121112122111221121122212221122111211111211112212211121212112211111211111111111111111", "positions_angstrom": [[6.514, 0.9, 10.836], [0.287, 8.913, 12.215], [1.55, 6.128, 11.47], [5.177, 0.056, 7.094], [10.236, 8.836, 7.479], [8.065, 0.122, 8.793], [3.645, 2.615, 12.944], [1.81, 10.077, 10.646], [6.19, 4.102, 12.055], [1.141, 4.42, 7.873], [4.697, 5.555, 5.913], [2.294, 3.144, 12.191], [4.019, 0.507, 10.538], [2.021, 5.082, 5.508], [1.091, 3.98, 6.307], [0.263, 6.264, 12.497], [4.911, 2.167, 13.812], [6.965, 6.523, 7.056], [8.014, 0.893, 10.186], [4.846, 4.934, 9.696], [1.234, 6.198, 9.864], [5.476, 10.496, 8.657], [7.842, 7.012, 9.365], [4.266, 1.364, 6.694], [8.49, 2.088, 7.064], [3.159, 6.142, 6.039], [2.283, 10.496, 5.723], [5.448, 10.335, 10.21], [2.363, 4.77, 11.912], [2.083, 2.218, 10.823], [5.391, 6.355, 10.264], [9.384, 10.019, 6.684], [2.674, 8.983, 6.237], [4.204, 9.258, 6.814], [2.622, 1.268, 6.707], [8.585, 3.684, 6.72], [8.774, 4.814, 7.9], [2.877, 6.382, 7.626], [2.549, 0.891, 9.956], [6.706, 0.15, 6.487], [2.934, 7.616, 5.355], [1.292, 8.655, 7.068], [5.191, 0.566, 13.892], [8.154, 0.487, 7.215], [1.854, 2.555, 6.128], [8.82, 0.168, 11.362], [3.276, 4.713, 9.451], [5.054, 2.891, 15.259], [5.138, 3.835, 10.855], [9.471, 7.399, 7.287], [4.86, 6.635, 15.891], [7.084, 4.106, 6.129], [2.738, 9.7, 13.142], [9.225, 8.882, 15.041], [8.638, 2.364, 9.967], [5.935, 8.832, 10.563], [10.009, 3.853, 5.874], [5.543, 4.683, 8.277], [9.97, 10.326, 14.812], [7.458, 7.167, 11.88], [6.684, 7.334, 10.484], [2.443, 7.496, 11.719], [8.899, 3.398, 11.178], [2.164, 1.002, 8.266], [1.877, 9.006, 11.996], [2.068, 5.464, 8.689], [10.377, 7.77, 15.067], [10.231, 4.245, 11.217], [6.274, 2.698, 12.997], [8.352, 6.4, 7.919], [6.032, 5.204, 6.803], [10.206, 9.215, 9.06], [9.401, 3.481, 21.79], [1.896, 10.342, 21.172], [4.695, 1.608, 19.818], [6.227, 5.847, 15.652], [5.868, 5.127, 13.217], [2.946, 8.298, 19.72], [3.338, 8.742, 21.62], [7.608, 6.902, 18.264], [7.692, 4.585, 19.802], [10.173, 4.463, 13.348], [9.98, 8.825, 23.435], [5.813, 3.746, 20.253], [1.926, 1.747, 23.096], [3.107, 1.705, 21.434], [3.47, 8.86, 17.826], [5.067, 5.941, 20.421], [6.979, 3.967, 15.141], [4.155, 3.524, 21.586], [8.713, 1.562, 21.586], [0.59, 0.316, 19.489], [8.44, 5.042, 14.185], [6.837, 4.898, 22.331], [5.92, 10.61, 20.507], [3.41, 5.905, 15.778], [9.792, 7.175, 21.549], [7.239, 7.888, 23.362], [5.963, 6.762, 22.41], [5.019, 7.873, 14.792], [9.906, 10.316, 21.295], [1.531, 3.697, 21.297], [2.007, 8.793, 23.25], [6.988, 2.04, 20.592], [8.044, 2.178, 15.262], [0.653, 7.068, 23.01], [1.75, 6.957, 21.312], [2.289, 3.721, 17.451], [6.004, 7.536, 19.4], [2.386, 5.255, 19.57], [1.919, 5.172, 23.32], [4.014, 9.577, 14.676], [2.06, 10.299, 18.003], [10.176, 6.701, 17.565], [8.833, 8.466, 18.205], [4.323, 10.258, 16.492], [8.746, 5.385, 21.551], [5.175, 9.422, 18.864], [1.032, 3.613, 19.186], [10.105, 3.622, 17.76], [1.064, 6.95, 19.387], [3.05, 5.318, 21.611], [0.538, 3.53, 22.991], [2.08, 1.51, 15.697], [8.409, 8.685, 21.956], [9.922, 1.565, 23.278], [1.05, 10.509, 16.173], [10.226, 5.322, 19.791], [9.987, 1.918, 19.915], [7.406, 10.478, 21.954], [1.253, 6.717, 15.984], [9.942, 5.356, 23.331], [2.204, 7.07, 17.728], [5.423, 8.533, 21.173], [7.441, 7.071, 20.931], [0.074, 8.761, 19.202], [3.968, 6.908, 22.672], [4.334, 0.166, 21.858], [2.31, 8.785, 15.784], [7.636, 9.272, 19.585], [8.745, 5.105, 18.189], [7.641, 3.952, 17.018], [8.184, 8.544, 13.864], [0.714, 10.415, 22.884], [4.967, 3.943, 18.496], [3.544, 5.261, 17.945], [9.314, 7.658, 12.406], [8.391, 9.037, 16.413], [7.95, 0.769, 13.506], [10.378, 9.954, 10.653], [1.852, 3.445, 15.468], [2.081, 1.875, 19.551], [8.964, 2.224, 17.01], [9.009, 2.709, 12.669], [10.138, 0.571, 17.551], [4.843, 7.141, 17.503], [3.894, 1.944, 17.636], [6.86, 6.75, 13.758], [7.578, 4.341, 11.27], [1.206, 3.034, 13.403], [0.751, 5.016, 15.093]]}, "run_times": ["melt and quench of 2 cells with the learned potential PET-MAD, 64 runs (161 atoms): 1,964 to 5,217 s each on 4 vCPUs (AMD EPYC, Intel Xeon).", "r²SCAN relaxation, 127 runs (161 atoms): 102 to 968 s each on 16 vCPUs (AMD EPYC, Intel Xeon).", "HSE06 single point, 4 runs (161 atoms): 380 to 702 s each on 16 vCPUs (AMD EPYC, Intel Xeon)."]}